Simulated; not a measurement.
{"formula": "K2MgUS4", "space_group": "P2/m", "property": "refractive index and optical absorption", "method": {"name": "r²SCAN+rVV10 by independent particles, moved to HSE06's gap, without excitons, local fields, phonons or spin–orbit coupling", "program": "dft", "known_error": "We have no test on magnets, and in our tests on 54 other crystals with direct gaps over 1.2 eV, it missed the refractive index measured below the gap by 3% on average."}, "notes": ["Spin–orbit coupling, which is left out, splits a partly filled f shell, and may change the gap and this spectrum markedly.", "The onsets share the error of HSE06's gap. We have no test on such magnets, and in our tests on four magnetic dioxides of actinides HSE06 missed the measured gap by 0.3 eV on average.", "Coordinates of k are in the reciprocal axes of the conventional cell.", "The remaining notes are on the crystal's structure and ground state.", "A partly filled 5f shell has several states in r²SCAN, and a calculation can end in one that is up to 0.1 eV per atom above the lowest, with another gap and another ranking of the magnetic orders.", "The ground state's moments on uranium are the spins alone, without the orbital moments that spin–orbit coupling brings. The real moments on uranium, and their order, may be quite different, or they may vanish.", "r²SCAN puts the filled 5f levels of uranium too high and the empty ones too low, so the real gap may be much wider than r²SCAN's.", "The ground state's two gaps alone don't show whether spin–orbit coupling has inverted the bands.", "With spin–orbit coupling a gap in r²SCAN+rVV10 is usually too narrow, unless the bands are inverted, so it needn't be nearer the real one than the gap without.", "r²SCAN+rVV10 can choose the wrong magnetic order, or give one to a crystal that really has none."], "caution": "Some of these results are doubtful; see the notes after them.", "structure": {"cell": {"a": 6.714, "b": 4.034, "c": 7.614, "beta": 107.72}, "sites": [["K", "1a", 0, 0, 0], ["K", "1e", 0.5, 0.5, 0], ["Mg", "1f", 0, 0.5, 0.5], ["U", "1g", 0.5, 0, 0.5], ["S", "2m", 0.2316, 0, 0.6956], ["S", "2n", 0.2608, 0.5, 0.2963]], "relaxed_in": "r²SCAN+rVV10", "starting_structure": "a calculated one from the Alexandria database"}, "values": {"refractive_index_at_long_wavelengths": 2.12, "electronic_permittivity": 4.51, "refractive_index_at_589_nm": 2.24, "refractive_index_at_589_nm_by_polarisation": {"at 35° from c": 2.08, "at 17° from a": 2.22, "along b": 2.4}, "birefringence_at_long_wavelengths": 0.194, "birefringence_at_589_nm": 0.322, "abbe_number": null, "onset_of_direct_absorption_at_1_per_μm_eV": 2.63, "onset_above_band_gap_eV": 0.25, "onset_of_direct_absorption_at_10_per_μm_eV": 2.91, "direct_absorption_at_589_nm_per_μm": 0, "efficiency_of_an_ideal_solar_cell_0.5_μm_thick_by_direct_absorption_percent": 9.2}, "ground_state": {"method": "r²SCAN+rVV10", "program": "dft", "energy_above_hull_meV_per_atom": 28, "magnetic_order": "ferromagnetic", "kind_of_order_is_decided_in_this_method": false}, "notes_on_the_results": {"notes": ["Every transition is moved up by 1.71 eV, which makes the least direct gap 2.38 eV, as in HSE06. That is also its band gap.", "The transition across r²SCAN+rVV10's least direct gap, at the zone-boundary point k = (0.5, 0, −0.5), is forbidden or nearly so: its Kane energy 2|p|²/m is under 0.01 eV. No transition at that point up to 3.0 eV higher has a mean Kane energy of 1 eV.", "Some polarisation reaches 1 per μm at 2.60 eV, and at 2.98 eV all of them do, a spread of 0.38 eV. The first polarisation lies along b and the last nearly perpendicular to the ab plane, 90° apart.", "Up to 9 eV, the mean ε₂, smoothed by 0.1 eV, has peaks of 2.2 at 3.1 eV, 4.6 at 5.8 eV, 4.9 at 6.5 eV and 5.7 at 8.7 eV.", "The mean index rises by 0.1530 from 656 to 486 nm, for an Abbe number of 8.1, which doesn't count, since the crystal absorbs at or near those wavelengths.", "Sunlight (AM1.5G) offers 7.8 mA/cm² above the band gap of 2.38 eV, of which a film 500 nm thick on a mirror, with no reflection at its front, absorbs 4.9. With only the radiative loss of a perfect absorber with that gap, a film's efficiency would be 9.2%. That is as uncertain as the absorption near the edge.", "The shift exceeds the gap that it corrects, so the strength of the absorption near the edge is uncertain. Where that absorption is strong, the index is uncertain too, even at long wavelengths. In a magnet one shift for all transitions is crude, and those within an ion's own shell, which colour many such crystals, are missing. With uranium, spin–orbit coupling could lower the edge by anything from almost nothing to about 1.2 eV, and no value from this spectrum is corrected for that. If p, d or f levels of uranium form a band edge, spin–orbit coupling mixes them, which can brighten a weak or forbidden transition, though not one that parity forbids, and can shrink the spread between polarisations. r²SCAN+rVV10 misplaces the f levels of uranium, so the transitions from or to them are unreliable.", "The remaining notes are on the crystal's structure and ground state.", "The magnetic order is undecided, since the states that were compared may fill their orbitals differently.", "The gap depends on the magnetic order: on the k-points of the final runs in r²SCAN+rVV10, an order with opposed spins at +17.2 meV per U has a gap about 0.3 eV wider than the given order's."]}, "run_times": {"this_property": ["HSE06 single point with band energies, 2 runs (8 atoms, 45 k-points, bands at 7 k-points, spin-polarised): 4.0 to 4.7 min each on 16 vCPUs (Intel Xeon).", "PBEsol+U single point, 3 runs (8 atoms, 12 k-points, spin-polarised): 6 to 33 s each on 4 vCPUs (Intel Xeon), summing to 61 s.", "PBEsol+U search for the lowest filling of the orbitals (8 atoms, 12 k-points, spin-polarised, light settings): 84 s on 4 vCPUs (Intel Xeon).", "r²SCAN+rVV10 single point with independent-particle optics, 2 runs (8 atoms, 200 k-points, spin-polarised): 37 s (1 k-point for the optics, 25 empty bands) and 85 s (49 empty bands, k·p interpolation between the k-points) on 16 vCPUs.", "Together these used 3.0 vCPU-hours."]}}